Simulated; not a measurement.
{"formula": "IrAs2", "space_group": "P2_1/c", "property": "an insulator's quasiparticle gap, as photoemission measures it", "method": {"name": "G₀W₀, starting from the crystal as relaxed in r²SCAN", "program": "dft", "settings": {"start": "PBE"}, "as_run": ["G₀W₀ from PBE, by the DFT code, on the structure that r²SCAN relaxed in the DFT code, with the screening's full dependence on frequency and without spin–orbit coupling or phonons."], "by_quantity": ["band gap, least direct gap: G₀W₀ from PBE"], "in_general": "One step of many-body perturbation theory corrects a starting functional's band edges for screened exchange and correlation. Excitons, phonons and spin–orbit coupling, which usually lower absorption edges, are left out. Started from r²SCAN it averaged 0.1 eV above 24 simple solids' measured gaps, and started from HSE06 0.3, scattering by 0.2. Those tests extrapolated the basis, where this calculation takes the DFT code's correction for it, and their errors needn't hold where compact d or f levels form a band edge. The DFT code calculates the quasiparticle levels. Our own scripts extrapolate them in k-points, apply the DFT code's correction for the incomplete basis, interpolate the corrections onto the crystal's denser bands, and for heavy atoms may estimate spin–orbit coupling from its effect in r²SCAN.", "caveats": ["One step of GW depends on its start. From PBE it usually leaves gaps too narrow, most with shallow filled d levels, or where it more than doubles PBE's gap."]}, "notes": ["G₀W₀ from PBE, by the DFT code, on the structure that r²SCAN relaxed in the DFT code, with the screening's full dependence on frequency and without spin–orbit coupling or phonons."], "caution": "Some of these results are doubtful; see the notes after them.", "structure": {"cell": {"a": 6.09, "b": 6.097, "c": 6.189, "beta": 112.89}, "sites": [["Ir", "4e", 0.2275, 0.0004, 0.2085], ["As", "4e", 0.1616, 0.1291, 0.8161], ["As", "4e", 0.3456, 0.6256, 0.1265]], "relaxed_in": "r²SCAN", "starting_structure": "a measured one from the Crystallography Open Database"}, "values": {"band_gap_by_G₀W₀_from_PBE_in_eV": 1.08, "least_direct_gap_by_G₀W₀_from_PBE_in_eV": 1.24, "excess_of_the_least_direct_gap_over_the_band_gap_by_G₀W₀_from_PBE_in_eV": 0.16}, "notes_on_the_results": {"notes": ["Band gap by G₀W₀: 1.08 eV, indirect, from a point near k = (0.41, 0.49, −0.55) to Γ. The least direct gap is 1.24 eV, at the zone-boundary point k = (0.5, 0.5, −0.5). In r²SCAN the valence-band top is at the zone-boundary point k = (0.5, 0, 0), where G₀W₀'s band is too near its own top to tell which is higher. Here k is in the reciprocal axes of the conventional cell.", "In PBE, G₀W₀'s two edge states lie 0.84 eV apart. With bare exact exchange in place of PBE's exchange and correlation they would lie 4.9 eV apart, so screening takes back 3.8 eV. The quasiparticles' weights Z are 0.79 at the top and 0.76 at the bottom.", "Convergence: 36 k-points, with the screening and the empty bands cut off at 100 eV, give an unconverged 1.31 eV between the final edge states. Extrapolating the mesh, from 16 and 36 points, changes that by −0.01 eV. The DFT code's own correction for the incomplete basis, taken from two further runs on that finer mesh, one without it and one with it and with the program's own choice of bands and screening cutoff, changes those states' separation by −0.22 eV. An edge lies between the mesh's points, where the correction is interpolated. The numerical error is about ±0.25 eV, mostly from the basis. That error's share from the basis isn't measured for this crystal, but is taken as 40% of the correction, and at least 0.25 eV.", "The compact d levels of Ir converge very slowly with the basis in GW, so where they form a band edge, the gap rests on the DFT code's correction for that basis, and may be off by a few tenths of an eV. But its accuracy isn't established for Ir, where the error may be larger. Spin–orbit coupling narrows r²SCAN's gap by 0.04 eV."], "on_the_method": {"caveats": ["The compact d levels of Ir converge very slowly with the basis in GW, so where they form a band edge, the gap rests on the DFT code's correction for that basis, and may be off by a few tenths of an eV. But its accuracy isn't established for Ir, where the error may be larger.", "An edge lies between the mesh's points, where the correction is interpolated. The numerical error is about ±0.25 eV, mostly from the basis. That error's share from the basis isn't measured for this crystal, but is taken as 40% of the correction, and at least 0.25 eV."], "uncertainty_of_the_calculation": {"band gap": "0.25 eV"}}}, "run_times": {"this_calculation": ["G₀W₀@PBE quasiparticle energies with their ground state (12 atoms, 16 k-points, 575 bands, 100 eV screening cutoff): 9.9 min on 4 vCPUs (Intel Xeon).", "G₀W₀@PBE quasiparticle energies with their ground state (12 atoms, 36 k-points, 575 bands, 100 eV screening cutoff): 6.1 min on 16 vCPUs (Intel Xeon).", "G₀W₀@PBE quasiparticle energies without the basis correction, with their ground state (12 atoms, 36 k-points, 575 bands, 100 eV screening cutoff): 41 s on 16 vCPUs (Intel Xeon).", "G₀W₀@PBE quasiparticle energies with the basis correction, with their ground state (12 atoms, 36 k-points, 400 bands, 100 eV screening cutoff): 42 s on 16 vCPUs (Intel Xeon).", "r²SCAN single point with band energies, 2 runs (12 atoms, 5×5×5 k-mesh): 23 s (bands at 1 k-point) and 25 s (bands at 14 k-points) on 4 vCPUs (Intel Xeon).", "r²SCAN+SOC single point with band energies (12 atoms, 72 k-points, with a search for the band edges over many further k-points): 15 s on 16 vCPUs (AMD EPYC).", "Together these used 2.8 vCPU-hours."]}}